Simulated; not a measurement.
{"material": "amorphous Ti₀.₈Y₀.₂O₁.₉ on Si", "family": "amorphous insulators on silicon, germanium and other cubic channels", "design": {"channel": "Si", "host": "Ti", "guest": "Y", "share": 0.2, "nitrogen": 0}, "what": "one periodic stack of amorphous Ti₀.₈Y₀.₂O₁.₉ and Si(001), with two interfaces", "formula": "Ti32Y8O92Si88", "method": "A stack is periodic, with two abrupt interfaces on Si(001), and has no native oxide, interlayer, hydrogen or fixed charge. The insulator has just enough extra anions to take the electrons of the faces' cut bonds. The insulator was melted and quenched between the faces by the learned potential PET-MAD, with every mass set to 25 u, under restraints that keep the channel whole, its back bonds free of anions, the anions apart and the film unpolarised. Then r²SCAN relaxed it for up to about eight steps at one k-point, with the channel's inner planes held, and lined up the two sides by the potentials at their atoms. The insulator's edges are medians over 6 cells of the glass alone, which PET-MAD quenched and r²SCAN relaxed. They are from PBE0 with 1/ε∞ of exact exchange, in one snapshot of PET-MAD's zero-point and 300 K vibrations. The channel's edges are HSE06's at r²SCAN's lattice, with the valence edge raised as spin–orbit coupling raises r²SCAN's. The code is our DFT code, but for the channel's lattice and spin–orbit shift and the glass's ε∞, which are VASP's.", "check_against_measurements": {"summary": "This method failed its check, against internal photoemission from one group on 12 channels and photoemission from seven groups on silicon. Between channels, a change in the insulator's conduction edge over the channel's valence edge was 0.68 eV off (root mean square), where 0.5 was allowed and predicting no change gives 0.70. A change of insulator was 0.69 eV off for electrons, against 0.64, and 0.87 for holes, against 0.92. Without silica, both were about twice as far off as predicting no change. Against internal photoemission, the conduction edges of insulators other than silica lay 0.5 eV too low on silicon, on average, and 0.5 eV too high on germanium. Barriers for holes were 0.7 eV too high on average, and Al₂O₃'s and HfO₂'s on silicon 0.9 to 2.3 eV too high. Nine of the alloy channels weren't compared, SiGe among them. The channel's gap, which the barrier for electrons subtracts, is unchecked, as are the density, the permittivity and the bonds.", "properties": {}}, "caveats": ["The potential feels no long-range field, and it sets where the ions near the interface end up, and so the interface's dipole. Melting eight pairs again in r²SCAN moved their mean barriers by up to 0.7 eV, and the standard errors leave that out.", "A stack has a gap if r²SCAN gives it over 0.3 eV at its one k-point. The others are averaged in, and the mean is unsound if they are the majority.", "By our own rule, a cell is partly crystallised if its cations' strongest Bragg peak is over half a perfect crystal's. Glassy ones have 0.15 to 0.4 of it, and some lie between.", "The hybrid's gaps of these glasses can miss those of real films by about 2 eV either way. Silica's is 9.9 eV against a measured 8.9 (Afanas'ev and Stesmans, 2000)."], "against_photoemission": "This very pair wasn't compared. In the check's TiO₂ on Si, the barrier for holes is 1.13 eV above one group's measured value. This design may miss by another amount.", "this_stack": {"electron_barrier_ev": 0.36, "hole_barrier_ev": 3.445, "r2scan_gap_at_one_k_point_ev": 0.515}, "mean_of_all_stacks": {"electron_barrier_ev": null, "hole_barrier_ev": null, "percent_with_a_gap": 40.0}, "partly_crystallised": false, "strongest_bragg_peak_of_the_cations": 0.192, "mean_atom_of_the_channel_faces": {"bonds_to_insulator_anions": 2.0, "bonds_to_insulator_cations": 0.0, "bonds_along_the_face": 0.0, "share_with_under_four_bonds": 0.0}, "largest_force_left_ev_angstrom": 0.06, "quench_ps": 14.1, "structure_from_learned_potential": {"lattice_angstrom": [[10.88, 0.0, 0.0], [0.0, 10.88, 0.0], [0.0, 0.0, 30.584]], "sites_fractional": [["Si", 0.9716, 0.9844, 0.4422], ["Si", 0.2556, 0.2715, 0.4476], ["Si", 0.0296, 0.5209, 0.4457], ["Si", 0.2383, 0.7273, 0.442], ["Si", 0.5191, 0.013, 0.4487], ["Si", 0.7308, 0.2185, 0.4498], ["Si", 0.4714, 0.4686, 0.4397], ["Si", 0.7723, 0.767, 0.4491], ["Si", 0.1249, 0.3757, 0.3989], ["Si", 0.3694, 0.1215, 0.4058], ["Si", 0.125, 0.8761, 0.4025], ["Si", 0.3704, 0.6162, 0.3959], ["Si", 0.6288, 0.3658, 0.4032], ["Si", 0.867, 0.124, 0.3985], ["Si", 0.6234, 0.8688, 0.4036], ["Si", 0.8768, 0.6236, 0.4036], ["Si", 0.9968, 0.2494, 0.3561], ["Si", 0.2503, 1.0, 0.3578], ["Si", 0.0, 0.7492, 0.3571], ["Si", 0.2452, 0.4961, 0.3528], ["Si", 0.4972, 0.2453, 0.358], ["Si", 0.7442, 0.9947, 0.3558], ["Si", 0.4996, 0.749, 0.3566], ["Si", 0.7502, 0.498, 0.3585], ["Si", 0.125, 0.125, 0.3113], ["Si", 0.375, 0.375, 0.3113], ["Si", 0.125, 0.625, 0.3113], ["Si", 0.375, 0.875, 0.3113], ["Si", 0.625, 0.125, 0.3113], ["Si", 0.875, 0.375, 0.3113], ["Si", 0.625, 0.625, 0.3113], ["Si", 0.875, 0.875, 0.3113], ["Si", 0.0, 0.0, 0.2668], ["Si", 0.25, 0.25, 0.2668], ["Si", 0.0, 0.5, 0.2668], ["Si", 0.25, 0.75, 0.2668], ["Si", 0.5, 0.0, 0.2668], ["Si", 0.75, 0.25, 0.2668], ["Si", 0.5, 0.5, 0.2668], ["Si", 0.75, 0.75, 0.2668], ["Si", 0.125, 0.375, 0.2223], ["Si", 0.375, 0.125, 0.2223], ["Si", 0.125, 0.875, 0.2223], ["Si", 0.375, 0.625, 0.2223], ["Si", 0.625, 0.375, 0.2223], ["Si", 0.875, 0.125, 0.2223], ["Si", 0.625, 0.875, 0.2223], ["Si", 0.875, 0.625, 0.2223], ["Si", 0.0, 0.25, 0.1779], ["Si", 0.25, 0.0, 0.1779], ["Si", 0.0, 0.75, 0.1779], ["Si", 0.25, 0.5, 0.1779], ["Si", 0.5, 0.25, 0.1779], ["Si", 0.75, 0.0, 0.1779], ["Si", 0.5, 0.75, 0.1779], ["Si", 0.75, 0.5, 0.1779], ["Si", 0.125, 0.125, 0.1334], ["Si", 0.375, 0.375, 0.1334], ["Si", 0.125, 0.625, 0.1334], ["Si", 0.375, 0.875, 0.1334], ["Si", 0.625, 0.125, 0.1334], ["Si", 0.875, 0.375, 0.1334], ["Si", 0.625, 0.625, 0.1334], ["Si", 0.875, 0.875, 0.1334], ["Si", 0.9955, 0.002, 0.0875], ["Si", 0.25, 0.2542, 0.0888], ["Si", 0.0, 0.4986, 0.0877], ["Si", 0.2495, 0.7536, 0.0877], ["Si", 0.4985, 0.9977, 0.0888], ["Si", 0.7524, 0.2544, 0.0889], ["Si", 0.4954, 0.5036, 0.0883], ["Si", 0.7481, 0.7565, 0.0877], ["Si", 0.1344, 0.3825, 0.0418], ["Si", 0.3726, 0.1242, 0.0462], ["Si", 0.1229, 0.8789, 0.043], ["Si", 0.3757, 0.632, 0.0418], ["Si", 0.6283, 0.3831, 0.0459], ["Si", 0.8765, 0.1348, 0.042], ["Si", 0.623, 0.882, 0.0408], ["Si", 0.8747, 0.6289, 0.0449], ["Si", 0.0323, 0.2355, 0.9989], ["Si", 0.2311, 0.0227, 0.9992], ["Si", 0.0164, 0.7326, 0.9998], ["Si", 0.2323, 0.534, 0.9947], ["Si", 0.513, 0.2415, 0.0065], ["Si", 0.7198, 0.0417, 0.9992], ["Si", 0.5178, 0.7354, 0.9955], ["Si", 0.7277, 0.5309, 0.0003], ["O", 0.5616, 0.3703, 0.7748], ["Ti", 0.8671, 0.2872, 0.6904], ["Ti", 0.475, 0.1271, 0.6213], ["O", 0.8723, 0.6216, 0.5743], ["Ti", 0.6965, 0.6822, 0.5553], ["Ti", 0.8924, 0.3968, 0.919], ["O", 0.1206, 0.601, 0.7288], ["O", 0.9601, 0.1096, 0.5661], ["O", 0.8127, 0.2284, 0.7925], ["Ti", 0.3602, 0.8723, 0.9103], ["Y", 0.1788, 0.5589, 0.8802], ["O", 0.1035, 0.051, 0.6767], ["O", 0.6132, 0.6108, 0.7306], ["O", 0.3162, 0.8001, 0.5855], ["O", 0.2399, 0.5223, 0.811], ["O", 0.1331, 0.6016, 0.612], ["O", 0.5567, 0.7902, 0.8264], ["O", 0.1663, 0.2733, 0.7912], ["O", 0.2142, 0.9495, 0.8761], ["Ti", 0.8571, 0.8816, 0.9197], ["Ti", 0.8273, 0.4855, 0.6085], ["O", 0.6919, 0.9279, 0.7677], ["Ti", 0.4111, 0.6387, 0.517], ["Ti", 0.0715, 0.9729, 0.5392], ["O", 0.4953, 0.4431, 0.8865], ["O", 0.3596, 0.2422, 0.6461], ["O", 0.4407, 0.0099, 0.6656], ["O", 0.6973, 0.0381, 0.8541], ["O", 0.8561, 0.6523, 0.7459], ["O", 0.9415, 0.9417, 0.737], ["Y", 0.6239, 0.0069, 0.6985], ["O", 0.6395, 0.0906, 0.6298], ["O", 0.2799, 0.5013, 0.9452], ["O", 0.9565, 0.955, 0.8797], ["Ti", 0.3366, 0.3842, 0.6734], ["O", 0.795, 0.2511, 0.4958], ["Ti", 0.6749, 0.2508, 0.7573], ["O", 0.1019, 0.995, 0.7997], ["O", 0.1747, 0.8545, 0.7164], ["O", 0.1797, 0.4324, 0.6718], ["Ti", 0.3658, 0.9188, 0.5387], ["O", 0.0102, 0.0569, 0.4864], ["O", 0.5095, 0.5394, 0.4845], ["O", 0.2301, 0.9772, 0.5166], ["Ti", 0.0612, 0.5667, 0.6696], ["O", 0.1356, 0.9835, 0.5972], ["O", 0.7464, 0.8034, 0.8873], ["Ti", 0.8222, 0.8361, 0.7485], ["O", 0.7957, 0.4809, 0.9565], ["O", 0.3695, 0.3681, 0.4557], ["O", 0.2805, 0.581, 0.5474], ["O", 0.8972, 0.9328, 0.63], ["O", 0.4002, 0.5034, 0.6232], ["O", 0.7502, 0.6122, 0.654], ["O", 0.1297, 0.6321, 0.4619], ["Y", 0.9047, 0.603, 0.8199], ["Ti", 0.2984, 0.6388, 0.609], ["O", 0.9915, 0.3067, 0.9544], ["O", 0.4716, 0.9635, 0.8835], ["Ti", 0.2575, 0.7059, 0.7257], ["O", 0.3288, 0.3325, 0.7361], ["O", 0.4265, 0.1986, 0.9009], ["O", 0.3021, 0.719, 0.6664], ["Ti", 0.3798, 0.3631, 0.9173], ["O", 0.1202, 0.6327, 0.9821], ["Ti", 0.3681, 0.1779, 0.7602], ["O", 0.9034, 0.1942, 0.6428], ["O", 0.0112, 0.4475, 0.7846], ["O", 0.9274, 0.4607, 0.6668], ["Ti", 0.8261, 0.7807, 0.6419], ["O", 0.3271, 0.7587, 0.4847], ["O", 0.8714, 0.8784, 0.4554], ["O", 0.1759, 0.2533, 0.4907], ["O", 0.0317, 0.8184, 0.5337], ["Ti", 0.698, 0.8721, 0.8328], ["O", 0.9804, 0.498, 0.8828], ["Ti", 0.7973, 0.1786, 0.8511], ["O", 0.7422, 0.1728, 0.7092], ["Ti", 0.1965, 0.4497, 0.7641], ["Ti", 0.4181, 0.7016, 0.8217], ["O", 0.6145, 0.1438, 0.9858], ["Ti", 0.5893, 0.4325, 0.8358], ["Y", 0.1915, 0.1658, 0.8546], ["O", 0.522, 0.7119, 0.5496], ["O", 0.5337, 0.1423, 0.747], ["Y", 0.9885, 0.2636, 0.5156], ["O", 0.3385, 0.7619, 0.7745], ["O", 0.9961, 0.4706, 0.4944], ["O", 0.6593, 0.5198, 0.5818], ["O", 0.4565, 0.7827, 0.9507], ["O", 0.9833, 0.2412, 0.729], ["O", 0.1298, 0.1277, 0.9833], ["O", 0.7629, 0.3935, 0.729], ["Ti", 0.0019, 0.0549, 0.6276], ["O", 0.4788, 0.9551, 0.4952], ["O", 0.6202, 0.2483, 0.8392], ["Y", 0.0594, 0.6253, 0.5422], ["O", 0.2915, 0.9598, 0.957], ["O", 0.2372, 0.347, 0.8837], ["O", 0.8401, 0.7981, 0.81], ["O", 0.5187, 0.415, 0.6849], ["O", 0.7798, 0.9932, 0.9541], ["O", 0.0697, 0.719, 0.8454], ["Y", 0.2643, 0.9234, 0.6492], ["Ti", 0.566, 0.4206, 0.6209], ["O", 0.7438, 0.8379, 0.6902], ["O", 0.7184, 0.8005, 0.5931], ["O", 0.6231, 0.1176, 0.4597], ["O", 0.3402, 0.5482, 0.7298], ["O", 0.734, 0.5003, 0.8378], ["O", 0.9722, 0.7081, 0.6615], ["O", 0.3299, 0.7199, 0.8741], ["O", 0.4051, 0.0373, 0.5787], ["O", 0.9798, 0.2059, 0.8451], ["O", 0.4329, 0.3241, 0.9733], ["O", 0.8955, 0.3689, 0.5745], ["O", 0.9499, 0.7851, 0.9561], ["Ti", 0.5071, 0.1203, 0.8605], ["O", 0.5471, 0.2825, 0.5906], ["Ti", 0.9944, 0.283, 0.7884], ["Ti", 0.1046, 0.9935, 0.7357], ["Ti", 0.0834, 0.8888, 0.8464], ["O", 0.7924, 0.2763, 0.8978], ["O", 0.726, 0.3599, 0.6383], ["O", 0.2703, 0.0706, 0.7385], ["Y", 0.7621, 0.2061, 0.5894], ["Ti", 0.7633, 0.5591, 0.7101], ["O", 0.7366, 0.716, 0.4973], ["Ti", 0.4995, 0.4972, 0.7401], ["O", 0.6242, 0.6316, 0.9851], ["O", 0.4863, 0.5544, 0.806], ["O", 0.3783, 0.14, 0.8203]]}, "structure_after_r2scan": {"lattice_angstrom": [[10.88, 0.0, 0.0], [0.0, 10.88, 0.0], [0.0, 0.0, 30.584]], "sites_fractional": [["Si", 0.9709, 0.9803, 0.4404], ["Si", 0.2587, 0.271, 0.4465], ["Si", 0.0314, 0.5185, 0.4442], ["Si", 0.2396, 0.7258, 0.4425], ["Si", 0.5184, 0.0125, 0.4481], ["Si", 0.7305, 0.215, 0.4499], ["Si", 0.4727, 0.4666, 0.4392], ["Si", 0.7729, 0.7654, 0.4476], ["Si", 0.1269, 0.3739, 0.3984], ["Si", 0.3707, 0.121, 0.4055], ["Si", 0.1271, 0.8745, 0.4026], ["Si", 0.3721, 0.6158, 0.3965], ["Si", 0.6305, 0.3645, 0.4036], ["Si", 0.867, 0.123, 0.3984], ["Si", 0.6226, 0.8677, 0.4038], ["Si", 0.8782, 0.622, 0.4034], ["Si", 0.9967, 0.249, 0.3558], ["Si", 0.2508, 1.0, 0.3574], ["Si", 0.0009, 0.7484, 0.3569], ["Si", 0.2459, 0.4969, 0.3527], ["Si", 0.498, 0.2451, 0.3579], ["Si", 0.7434, 0.9941, 0.3555], ["Si", 0.4994, 0.7488, 0.3562], ["Si", 0.7502, 0.4973, 0.3581], ["Si", 0.125, 0.125, 0.3113], ["Si", 0.375, 0.375, 0.3113], ["Si", 0.125, 0.625, 0.3113], ["Si", 0.375, 0.875, 0.3113], ["Si", 0.625, 0.125, 0.3113], ["Si", 0.875, 0.375, 0.3113], ["Si", 0.625, 0.625, 0.3113], ["Si", 0.875, 0.875, 0.3113], ["Si", 0.0, 0.0, 0.2668], ["Si", 0.25, 0.25, 0.2668], ["Si", 0.0, 0.5, 0.2668], ["Si", 0.25, 0.75, 0.2668], ["Si", 0.5, 0.0, 0.2668], ["Si", 0.75, 0.25, 0.2668], ["Si", 0.5, 0.5, 0.2668], ["Si", 0.75, 0.75, 0.2668], ["Si", 0.125, 0.375, 0.2223], ["Si", 0.375, 0.125, 0.2223], ["Si", 0.125, 0.875, 0.2223], ["Si", 0.375, 0.625, 0.2223], ["Si", 0.625, 0.375, 0.2223], ["Si", 0.875, 0.125, 0.2223], ["Si", 0.625, 0.875, 0.2223], ["Si", 0.875, 0.625, 0.2223], ["Si", 0.0, 0.25, 0.1779], ["Si", 0.25, 0.0, 0.1779], ["Si", 0.0, 0.75, 0.1779], ["Si", 0.25, 0.5, 0.1779], ["Si", 0.5, 0.25, 0.1779], ["Si", 0.75, 0.0, 0.1779], ["Si", 0.5, 0.75, 0.1779], ["Si", 0.75, 0.5, 0.1779], ["Si", 0.125, 0.125, 0.1334], ["Si", 0.375, 0.375, 0.1334], ["Si", 0.125, 0.625, 0.1334], ["Si", 0.375, 0.875, 0.1334], ["Si", 0.625, 0.125, 0.1334], ["Si", 0.875, 0.375, 0.1334], ["Si", 0.625, 0.625, 0.1334], ["Si", 0.875, 0.875, 0.1334], ["Si", 0.9964, 0.0015, 0.0875], ["Si", 0.2525, 0.2516, 0.0891], ["Si", 0.0005, 0.498, 0.0884], ["Si", 0.2501, 0.7527, 0.0878], ["Si", 0.4996, 0.9968, 0.0887], ["Si", 0.7533, 0.2532, 0.0886], ["Si", 0.4966, 0.502, 0.0883], ["Si", 0.7486, 0.7555, 0.0882], ["Si", 0.1351, 0.3805, 0.0432], ["Si", 0.3744, 0.1221, 0.0454], ["Si", 0.1236, 0.8777, 0.0429], ["Si", 0.3764, 0.6307, 0.0418], ["Si", 0.6283, 0.3805, 0.0453], ["Si", 0.8774, 0.1331, 0.0413], ["Si", 0.6253, 0.8805, 0.0409], ["Si", 0.8747, 0.6274, 0.0456], ["Si", 0.0358, 0.2344, 0.0001], ["Si", 0.2325, 0.0199, 0.9991], ["Si", 0.0163, 0.7306, 0.001], ["Si", 0.2304, 0.5318, 0.9967], ["Si", 0.5169, 0.2362, 0.0056], ["Si", 0.7237, 0.0365, 0.9985], ["Si", 0.5201, 0.7342, 0.9965], ["Si", 0.7284, 0.5298, 0.0013], ["O", 0.567, 0.3587, 0.778], ["Ti", 0.8761, 0.2859, 0.6846], ["Ti", 0.4774, 0.1164, 0.6205], ["O", 0.8766, 0.6106, 0.5716], ["Ti", 0.7018, 0.6722, 0.5533], ["Ti", 0.8996, 0.3997, 0.921], ["O", 0.1247, 0.6027, 0.7271], ["O", 0.9605, 0.0984, 0.5644], ["O", 0.8014, 0.238, 0.7913], ["Ti", 0.3692, 0.8741, 0.9105], ["Y", 0.1821, 0.5607, 0.8793], ["O", 0.1154, 0.0477, 0.6731], ["O", 0.6067, 0.607, 0.7313], ["O", 0.3144, 0.7878, 0.5823], ["O", 0.2383, 0.5203, 0.8087], ["O", 0.1409, 0.586, 0.6102], ["O", 0.5689, 0.7928, 0.8248], ["O", 0.1623, 0.2786, 0.7887], ["O", 0.2316, 0.9464, 0.872], ["Ti", 0.8675, 0.8793, 0.9185], ["Ti", 0.833, 0.4755, 0.6057], ["O", 0.7063, 0.9261, 0.7655], ["Ti", 0.4165, 0.6336, 0.5161], ["Ti", 0.0674, 0.9644, 0.5366], ["O", 0.4835, 0.4373, 0.8861], ["O", 0.3702, 0.2346, 0.6484], ["O", 0.4492, 0.0013, 0.6653], ["O", 0.7375, 0.0298, 0.8529], ["O", 0.856, 0.6491, 0.7459], ["O", 0.9541, 0.9368, 0.7318], ["Y", 0.6363, 0.9999, 0.6951], ["O", 0.6431, 0.0802, 0.626], ["O", 0.2767, 0.4968, 0.9467], ["O", 0.9806, 0.9494, 0.8824], ["Ti", 0.3451, 0.3784, 0.6742], ["O", 0.7943, 0.2429, 0.497], ["Ti", 0.6831, 0.2549, 0.7495], ["O", 0.1081, 0.9901, 0.7969], ["O", 0.1919, 0.8559, 0.7141], ["O", 0.1862, 0.4235, 0.6763], ["Ti", 0.3594, 0.9126, 0.5358], ["O", 0.0095, 0.0531, 0.485], ["O", 0.5166, 0.5367, 0.484], ["O", 0.2266, 0.9747, 0.5138], ["Ti", 0.0698, 0.5595, 0.6673], ["O", 0.1334, 0.9678, 0.5945], ["O", 0.7682, 0.7931, 0.8829], ["Ti", 0.8352, 0.8335, 0.7463], ["O", 0.7971, 0.4807, 0.9572], ["O", 0.3699, 0.3695, 0.4571], ["O", 0.2899, 0.5664, 0.5467], ["O", 0.8982, 0.9273, 0.6317], ["O", 0.4058, 0.4918, 0.6247], ["O", 0.7573, 0.602, 0.6529], ["O", 0.132, 0.6287, 0.4621], ["Y", 0.9054, 0.6036, 0.8222], ["Ti", 0.3056, 0.628, 0.607], ["O", 0.0015, 0.3109, 0.9555], ["O", 0.4872, 0.9693, 0.8853], ["Ti", 0.2641, 0.7025, 0.7242], ["O", 0.3428, 0.3326, 0.7385], ["O", 0.3785, 0.1893, 0.8997], ["O", 0.3054, 0.7104, 0.6638], ["Ti", 0.3676, 0.3627, 0.9179], ["O", 0.1197, 0.6302, 0.9833], ["Ti", 0.385, 0.1749, 0.7579], ["O", 0.9116, 0.1883, 0.639], ["O", 0.0057, 0.4502, 0.7836], ["O", 0.9416, 0.4491, 0.6599], ["Ti", 0.8315, 0.7714, 0.6403], ["O", 0.3247, 0.7578, 0.4868], ["O", 0.8701, 0.8775, 0.4561], ["O", 0.1793, 0.248, 0.4897], ["O", 0.0316, 0.8086, 0.5315], ["Ti", 0.7163, 0.8722, 0.8306], ["O", 0.9828, 0.5015, 0.8831], ["Ti", 0.8008, 0.184, 0.8507], ["O", 0.7527, 0.1693, 0.7041], ["Ti", 0.1969, 0.4476, 0.7623], ["Ti", 0.4309, 0.7039, 0.8212], ["O", 0.617, 0.1376, 0.9845], ["Ti", 0.5882, 0.4251, 0.8379], ["Y", 0.1939, 0.1719, 0.8529], ["O", 0.5253, 0.6996, 0.5516], ["O", 0.5464, 0.1388, 0.7422], ["Y", 0.9925, 0.2573, 0.513], ["O", 0.3458, 0.7551, 0.7735], ["O", 0.9979, 0.4656, 0.4931], ["O", 0.663, 0.5099, 0.581], ["O", 0.4613, 0.7835, 0.951], ["O", 0.9838, 0.2424, 0.7265], ["O", 0.1322, 0.1264, 0.9835], ["O", 0.7682, 0.3952, 0.7241], ["Ti", 0.0065, 0.0458, 0.6258], ["O", 0.4766, 0.9553, 0.4954], ["O", 0.615, 0.2412, 0.8504], ["Y", 0.0664, 0.6166, 0.5398], ["O", 0.291, 0.9576, 0.9557], ["O", 0.227, 0.3565, 0.881], ["O", 0.8591, 0.8011, 0.8072], ["O", 0.5281, 0.4055, 0.6868], ["O", 0.7825, 0.9865, 0.9528], ["O", 0.0781, 0.7165, 0.8446], ["Y", 0.2727, 0.9158, 0.6444], ["Ti", 0.5726, 0.4095, 0.6204], ["O", 0.7482, 0.824, 0.6893], ["O", 0.7267, 0.7905, 0.5914], ["O", 0.6214, 0.1163, 0.4608], ["O", 0.3459, 0.5443, 0.7278], ["O", 0.7318, 0.4952, 0.8392], ["O", 0.9792, 0.6994, 0.6587], ["O", 0.3428, 0.7209, 0.873], ["O", 0.392, 0.0245, 0.5815], ["O", 0.9789, 0.2041, 0.8408], ["O", 0.4422, 0.3141, 0.9691], ["O", 0.8971, 0.3579, 0.5717], ["O", 0.9515, 0.781, 0.9563], ["Ti", 0.4905, 0.1278, 0.8646], ["O", 0.5501, 0.2737, 0.5897], ["Ti", 0.9923, 0.2859, 0.7857], ["Ti", 0.1171, 0.9929, 0.733], ["Ti", 0.0969, 0.8861, 0.8449], ["O", 0.8075, 0.2756, 0.8992], ["O", 0.7325, 0.3492, 0.6363], ["O", 0.2763, 0.0766, 0.7373], ["Y", 0.7656, 0.1957, 0.5846], ["Ti", 0.7562, 0.5629, 0.7105], ["O", 0.7354, 0.7117, 0.4959], ["Ti", 0.499, 0.4866, 0.7425], ["O", 0.6255, 0.6301, 0.9852], ["O", 0.4883, 0.5492, 0.8069], ["O", 0.3809, 0.1425, 0.8178]]}, "definitions": "The barrier for holes is the channel's valence edge less the insulator's, and that for electrons is the insulator's conduction edge less the channel's. By our own rule, the glass's valence edge passes over one filled level for every 20 anions, which in oxides usually puts it 0.2 to 0.7 eV under the highest, and with nitrogen can put it further. Its conduction edge passes over up to as many empty levels that are spread over fewer than ten atoms.", "notes_on_the_results": {"why_null": "Most of this design's stacks have no gap, so charge can cross their interfaces and pin the line-up. The mean barriers are left null, as are those of each stack with no gap."}, "run_times": ["r²SCAN and HSE06 on the channel's crystal in our DFT code (8 atoms): 26 s on 16 vCPUs (Intel Xeon).", "melt, quench and vibrations of the glass with PET-MAD, 6 runs (116 atoms): 1,840 to 1,941 s each on 4 vCPUs (AMD EPYC).", "r²SCAN relaxation of the glass in our DFT code, 6 runs (116 atoms): 172 to 366 s each on 16 vCPUs (AMD EPYC).", "levels of the glass in our DFT code, once with HSE06 and twice with dielectric-dependent PBE0, 6 runs (116 atoms): 298 to 775 s each on 16 vCPUs (AMD EPYC, Intel Xeon).", "melt and quench of the insulator on the channel with PET-MAD, 10 runs (220 atoms): 1,236 to 2,366 s each on 16 vCPUs (AMD EPYC).", "r²SCAN relaxation of the stack in our DFT code, 10 runs (220 atoms): 119 to 293 s each on 16 vCPUs (AMD EPYC, Intel Xeon)."]}